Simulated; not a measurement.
{"formula": "AlH2P3O10", "space_group": "P2_1/c", "property": "Bader charges", "method": {"name": "r²SCAN, with Bader's analysis of the density", "program": "our DFT code", "known_error": "In our tests on over 100 crystals, our DFT code's and VASP's mean charges of an element differed by 0.01 e in the median, and by about 0.3 e at most, in perchlorates, where our DFT code's match a calculation with all the electrons."}, "notes": ["Sites are numbered by element in the order of the structure's list, and are given only where an element's atoms differ by 0.05 e or more.", "A Bader charge is not an oxidation state: in a salt it's usually smaller, and in an alloy it also counts how the atoms share the space.", "Our own script averages the atoms' charges, and gives any maximum of the density on a bond between two like atoms of a non-metal or metalloid to those atoms.", "The remaining notes are on the crystal's structure and ground state.", "The gap in r²SCAN is typically 20 to 30% too narrow, by our tests."], "values": {"mean_charges_e": {"Al": 2.63, "H": 0.67, "P": 3.9, "O": -1.57}, "charges_of_unlike_sites_e": {"O1": -1.62, "O2": -1.59, "O3": -1.59, "O4": -1.45, "O5": -1.59, "O6": -1.6, "O7": -1.6, "O8": -1.43, "O9": -1.6, "O10": -1.6}, "mean_basin_volumes_Å3": {"Al": 3.1, "H": 1.6, "P": 2.8, "O": 15.9}}, "structure": {"cell": {"a": 7.256, "b": 8.545, "c": 12.379, "beta": 113.17}, "sites": [["Al", "4e", 0.245, 0.0654, 0.2058], ["H", "4e", 0.2333, 0.1341, 0.4459], ["H", "4e", 0.2595, 0.6805, 0.8908], ["P", "4e", 0.1428, 0.1152, 0.7938], ["P", "4e", 0.2083, 0.6157, 0.4783], ["P", "4e", 0.3567, 0.1105, 0.6384], ["O", "4e", 0.0131, 0.1422, 0.0829], ["O", "4e", 0.0767, 0.5787, 0.7474], ["O", "4e", 0.1983, 0.2145, 0.3108], ["O", "4e", 0.2101, 0.0804, 0.5098], ["O", "4e", 0.2265, 0.0379, 0.7066], ["O", "4e", 0.2635, 0.0327, 0.9153], ["O", "4e", 0.2899, 0.5796, 0.6063], ["O", "4e", 0.3299, 0.7447, 0.9603], ["O", "4e", 0.394, 0.2197, 0.1703], ["O", "4e", 0.459, 0.5121, 0.8315]], "relaxed_in": "r²SCAN", "starting_structure": "a measured one from the Crystallography Open Database"}, "ground_state": {"method": "r²SCAN", "program": "our DFT code", "energy_above_hull_meV_per_atom": 0, "magnetic_order": "none"}, "run_times": {"this_property": ["Our DFT code, r²SCAN single point with Bader charges (64 atoms, 60 k-points): 49 s on 16 vCPUs (AMD EPYC)."]}}